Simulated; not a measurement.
{"molecule": "WCl5(PMe3)", "what": "The cross section and rate for the ionisation of pentachloro(trimethylphosphine)tungsten by electrons, with its polarisability, in the gas", "formula": "C3H9Cl5PW", "ligands": {"PMe3": "trimethylphosphine"}, "about": "Each species is calculated as one molecule in vacuum, in its lowest form found. Molecules are chosen to fill series, and some have never been made.", "series": ["The ions of MCl5(PMe3), in the gas", "The ions of WCl5L (L neutral), in the gas"], "method": {"structure": "The lowest form found of the neutral, a doublet, from starts that the learned potential OrbMol-v2 proposed. It was relaxed in ωB97X-D3(BJ), in PySCF.", "cross_section": "The binary-encounter-Bethe (BEB) model of Kim and Rudd (Phys. Rev. A 50, 3954), a formula with no fitted constant, on the binding and kinetic energies of Hartree–Fock orbitals from PySCF 2.15.1. Those are in def2-TZVP. The level with the largest share (89%) of the orbital that ωB97X-D3(BJ)'s ion lacks is moved to ωB97M-V's vertical ionisation energy, as is any that lies above that, and the others keep Hartree–Fock's energies, which are often too deep. The rates depend strongly on those levels, so they're rougher than the peak. It's the total over all the ions that a collision gives, but leaves out excitation followed by autoionisation. Orbitals of like energies are listed together. Atoms beyond Ne have that basis uncontracted, and SBKJC core potentials, after Huo and Kim (Chem. Phys. Lett. 319, 576). Ionisation from those cores is left out.", "on_G₀W₀'s_levels": "The same sum, on ωB97X-D3(BJ)'s orbitals in that basis, with their binding energies from PySCF's G₀W₀ (density-fitted, by analytic continuation), and with no level moved. Each estimates a band of the photoelectron spectrum, without spin–orbit coupling, though beyond about 20 eV a real band often breaks up into satellites. Levels that DFT puts deeper than 40 eV only keep DFT's energies, and are marked so. A level's make-up is Löwdin's, in the free atoms' orbitals. Each spin has levels of its own, which only roughly stand for the ion's multiplets.", "dipole_and_polarisability": "ωB97M-V without its VV10 term, in PySCF, with all electrons in x2c-TZVPPall and diffuse functions. The polarisability is the electronic part alone, from the dipole in small static fields."}, "checks_against_measurements": ["On 1 measured peak cross section of a transition metal's compound, BEB on Hartree–Fock's levels is off by 0.30 Å² (2.0%), but that is too few to judge. BEB on G₀W₀'s levels is off by 9.7%.", "The rates, and the cross sections away from the peak, aren't checked.", "On 23 measured first photoelectron bands of transition metals' compounds (mostly closed shells), G₀W₀ is off by a mean of 0.25 eV (2.6%) and at most 0.7 eV, which passes the limit of 5% that was set beforehand. Their deeper levels aren't checked.", "On 16 measured polarisabilities (of hydrides, halides, three metallocenes and OsO4), ωB97M-V is off by a mean of 0.31 Å³ (3.6%), which passes the limit of 6% that was set beforehand, as do its trends. It had no case like this one, so this counts as unchecked."], "doubts": ["Some of these results are doubtful; see the notes after them."], "vertical_ionisation_energy_eV": {"ωB97M-V": 8.18, "PBE0-D3(BJ)": 7.84, "r²SCAN-D4": 7.58, "B2GP-PLYP-D3(BJ)": 7.66}, "Hartree–Fock_orbitals_[binding_eV,kinetic_eV,electrons]": [[10.5, 40.9, 1, "moved to the ionisation energy"], [11.0, 26.0, 2], [11.5, 25.7, 3], [11.9, 24.8, 4], [12.2, 25.1, 4], [12.5, 24.4, 1], [13.7, 24.6, 4], [13.8, 27.5, 2], [14.0, 22.9, 3], [14.1, 27.3, 2], [14.5, 26.3, 2], [14.8, 21.6, 2], [15.0, 28.0, 2], [15.3, 26.1, 1], [15.6, 31.4, 1], [15.7, 27.2, 3], [16.4, 25.5, 6], [17.2, 23.8, 4], [17.8, 22.1, 2], [21.2, 22.4, 2], [26.7, 33.6, 4], [29.0, 15.9, 5], [29.3, 21.8, 1], [29.4, 18.4, 3], [29.6, 17.1, 1], [30.4, 14.6, 2], [56.3, 50.6, 2], [57.8, 50.4, 2], [58.8, 50.1, 2], [98.3, 37.0, 2], [306.5, 435.9, 6]], "BEB_cross_section_Å²": {"10 eV": 0.168, "12 eV": 0.565, "15 eV": 3.33, "20 eV": 10.5, "30 eV": 20.6, "50 eV": 29.0, "70 eV": 30.6, "100 eV": 29.6, "200 eV": 23.1, "500 eV": 13.4, "1000 eV": 8.07}, "its_peak": {"eV": 72, "Å²": 30.6}, "BEB_rate_coefficient_for_Maxwellian_electrons_m³_per_s": {"kT = 2 eV": {"value": 5.6e-16, "with_the_methods'_highest_and_lowest_ionisation_energies": [5.6e-16, 6.4e-16]}, "kT = 3 eV": {"value": 5e-15, "with_the_methods'_highest_and_lowest_ionisation_energies": [5e-15, 5.3e-15]}, "kT = 5 eV": {"value": 3.6e-14, "with_the_methods'_highest_and_lowest_ionisation_energies": [3.6e-14, 3.7e-14]}, "kT = 10 eV": {"value": 2e-13, "with_the_methods'_highest_and_lowest_ionisation_energies": [2e-13, 2.1e-13]}}, "on_G₀W₀'s_levels": {"G₀W₀_levels_[binding_eV,kinetic_eV,electrons,make-up]": [[8.0, 43.2, 1, "51% W 5d, 47% Cl 3p"], [10.0, 26.2, 2, "53% Cl 3p, 26% P 3p"], [10.5, 26.1, 3, "99% Cl 3p"], [10.8, 25.0, 3, "99% Cl 3p"], [11.1, 25.4, 5, "97% Cl 3p"], [11.3, 24.6, 1, "98% Cl 3p"], [12.4, 24.9, 4, "74% Cl 3p"], [12.5, 22.8, 1, "80% Cl 3p"], [12.6, 28.2, 2, "46% Cl 3p, 32% C 2p"], [12.8, 24.2, 2, "70% Cl 3p"], [13.0, 27.8, 2, "45% C 2p, 21% Cl 3p"], [13.2, 27.4, 4, "48% Cl 3p, 24% W 5d"], [13.4, 22.8, 2, "68% Cl 3p, 26% W 5d"], [13.6, 27.8, 2, "60% Cl 3p, 24% W 5d"], [13.9, 27.0, 1, "64% Cl 3p, 21% W 5d"], [14.6, 28.1, 2, "58% C 2p, 38% H 1s"], [14.7, 25.4, 2, "55% Cl 3p"], [15.1, 25.7, 4, "48% C 2p, 28% H 1s"], [15.8, 23.9, 4, "55% C 2p, 27% H 1s"], [16.4, 22.1, 2, "51% C 2p, 25% H 1s"], [18.9, 23.4, 2, "34% C 2p, 26% P 3s"], [23.4, 34.4, 4, "52% C 2s, 34% H 1s"], [24.1, 15.8, 6, "90% Cl 3s"], [24.9, 19.4, 4, "56% Cl 3s"], [25.4, 15.1, 2, "65% Cl 3s"], [51.4, 50.3, 4, "98% W 5p", "DFT's"], [52.1, 50.2, 2, "98% W 5p", "DFT's"], [87.6, 37.4, 2, "98% W 5s", "DFT's"], [280.4, 435.5, 6, "99% C 1s", "DFT's"]], "BEB_cross_section_Å²": {"10 eV": 0.183, "12 eV": 1.5, "15 eV": 6.0, "20 eV": 14.9, "30 eV": 26.5, "50 eV": 35.1, "70 eV": 36.4, "100 eV": 34.6, "200 eV": 26.6, "500 eV": 15.2, "1000 eV": 9.12}, "its_peak": {"eV": 68, "Å²": 36.4}, "BEB_rate_coefficient_for_Maxwellian_electrons_m³_per_s": {"kT = 2 eV": 9.7e-16, "kT = 3 eV": 8e-15, "kT = 5 eV": 5.2e-14, "kT = 10 eV": 2.7e-13}, "agreement": "Its first level, at 8.04 eV, is 1% below ωB97M-V's vertical ionisation energy without its spin–orbit shift. Its peak is 19% above that on Hartree–Fock's levels, and its rate at kT = 3 eV is 60% above theirs."}, "in_ωB97M-V": {"dipole_moment_D": 6.79, "mean_polarisability_Å³": 27.4}, "atoms_in_ωB97X-D3(BJ)_Å": "W 0.000 0.000 0.000; Cl 0.069 -2.260 -0.531; Cl 0.034 2.203 0.735; Cl 1.406 0.510 -1.756; Cl -0.772 -0.591 2.057; Cl -1.883 0.338 -1.245; C 3.322 -1.526 0.198; P 2.318 -0.274 1.031; C 2.357 -0.768 2.773; C 3.303 1.242 0.984; H 4.330 -1.551 0.638; H 2.839 -2.506 0.311; H 3.388 -1.293 -0.872; H 1.844 -1.732 2.892; H 3.399 -0.857 3.115; H 1.831 -0.017 3.379; H 3.370 1.606 -0.049; H 4.312 1.045 1.375; H 2.809 2.011 1.592", "notes_on_the_results": {"doubts": ["ωB97M-V lies 0.34 eV outside the other functionals' range for the vertical ionisation energy, so the main value is unsure. In smaller compounds of transition metals where it did so, CCSD(T) usually lay towards the others."]}, "run_times": ["ωB97X-D3(BJ) relaxations of a neutral species, with its vibrations, and its single points in four functionals and with spin–orbit coupling, and its ions at that structure, its Hartree–Fock orbitals and its dipole in small fields, in PySCF (19 atoms): 3,953 s on 16 vCPUs (Intel Xeon).", "ωB97X-D3(BJ) single points of a neutral and its cation, with the neutral's Hartree–Fock orbitals and G0W0 levels, in PySCF (19 atoms): 1,570 s on 16 vCPUs (AMD EPYC)."]}